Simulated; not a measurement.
{"formula": "Yb3Si5", "space_group": "P-62m", "property": "plasma frequency and Fermi velocity", "method": {"name": "r²SCAN", "program": "The DFT code and BoltzTraP2 26.3.1", "known_error": "In our tests on 28 metals, its plasma frequencies missed the measured ones by 13% in the median and were mostly too high, most of all in the magnets Fe and FeSn, at 1.7 and 2.6 times the measured."}, "notes": ["BoltzTraP2 interpolated the bands from 288 irreducible k-points. The sums over the Fermi surface are at 300 K, without spin–orbit coupling. The plasma frequency is Drude's, unscreened. All electrons are taken to have one mean free path λ, which isn't calculated. Correlations that make electrons heavier are left out.", "The remaining notes are on the crystal's structure and ground state.", "r²SCAN binds trivalent Yb too weakly, by about 0.6 eV for each Yb atom beyond its usual error, and divalent YbCl₂ by 0.4, in our tests against measurement. It also puts Yb's filled 4f levels too high, which narrows the gap of a compound of divalent Yb or closes it."], "caution": "The crystal's structure or ground state is in some doubt; see the notes after the results.", "values": {"plasma_frequency_eV": 2.83, "rms_fermi_velocity_1e5_m_per_s": 2.71, "resistivity_times_mean_free_path_1e-16_ohm_m2": 18.2, "lowest_plasma_frequency_eV": 2.6, "highest_plasma_frequency_eV": 3.23, "resistivity_times_mean_free_path_along_best_axis_1e-16_ohm_m2": 13.7, "resistivity_times_mean_free_path_along_worst_axis_1e-16_ohm_m2": 21.7}, "structure": {"cell": {"a": 6.658, "c": 4.12}, "sites": [["Yb", "3f", 0.3525, 0, 0], ["Si", "2d", "1/3", "2/3", 0.5], ["Si", "3g", 0.7112, 0, 0.5]], "relaxed_in": "r²SCAN", "starting_structure": "a calculated one from the Materials Project"}, "ground_state": {"method": "r²SCAN", "program": "dft", "energy_above_hull_meV_per_atom": 10, "magnetic_order": "none"}, "notes_on_the_results": {"notes": ["The plasma frequency is 2.60 eV in the ab plane and 3.23 along c, with a root mean square of 2.83. On their own k-mesh, these sums have 0.82 states per eV and atom at the Fermi level.", "The resistivity times λ is 21.7 × 10⁻¹⁶ Ω m² in the ab plane and 13.7 along c, with a harmonic mean of 18.2.", "The remaining notes are on the crystal's structure and ground state.", "Spin–orbit coupling takes the ground state's density of states at the Fermi level from 0.86 to 2.41 per eV per atom. So large a change may come from a sharp peak, and is then unreliable."]}, "run_times": {"this_property": ["r²SCAN single point with band energies, 2 runs (8 atoms, 360 k-points): 30 s (bands at 48 k-points) and 34 s (bands at 126 k-points) on 4 vCPUs (AMD EPYC).", "r²SCAN single point with band energies, 3 runs (8 atoms, 360 k-points): from 18 s (bands at 288 k-points) to 31 s (bands at 320 k-points) on 16 vCPUs (AMD EPYC), summing to 68 s.", "BoltzTraP2, band interpolation and Boltzmann transport, 3 runs (8 atoms, 23 bands): from 17 s (48 irreducible k-points) to 18 s (288 irreducible k-points) on 4 vCPUs (AMD EPYC), summing to 53 s.", "Together these used 26 vCPU-minutes."]}}